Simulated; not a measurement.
{"fragment": "CH3C(CH3)O", "formula": "C3H6O", "face": "C54-TiSi₂(111)", "about": "Part of a network of reactions for the thermal atomic layer deposition of TiSi2 on itself. The slab was cut from the crystal at rev-vdW-DF2's lattice (a = 4.805, b = 8.267, c = 8.541 Å), and is 6.9 Å thick, with its lowest 42% of atoms held and Si outermost. In rev-vdW-DF2 it had the lowest surface energy of 26 endings of 9 low-index faces that aren't polar, each in its smallest cell, at chemical potentials midway between those of the film's equilibria with its two neighbouring solids. In rev-vdW-DF2's tests of this slab with Cl, CO and an adatom, a finer k-mesh than the energies' moved an energy of adsorption by up to 0.01 eV (1.1%), a wider cell (where the site was the same) by 0.006 eV (0.5%), and more held layers by 0.04 eV (3.5%), where the percentages are of those energies' mean size. The film is taken to be this form of the crystal, though it may grow in another, or be amorphous.", "method": "Plane-wave PAW DFT. rev-vdW-DF2 made the structures and vibrations, from starts that learned potentials proposed, and r²SCAN+rVV10, optB88-vdW and RPBE are single points on those structures. optB88-vdW is close kin to rev-vdW-DF2, so their agreement shows little, and RPBE has no dispersion, so it binds large fragments too weakly. A star marks what is adsorbed. Each fragment is alone in its cell on a clean face, where a film that grows is crowded and rough. Energies are electronic, with no zero-point energy unless they say so. The slab is Ti24Si48, with its lowest 30 atoms held, in a cell of 1.36 nm² by 22.5 Å, with a dipole correction. Its k-mesh is 2×2 shifted for structures and 3×3 for energies, which are extrapolated from a Gaussian smearing of 0.2 eV. Each energy had a search for lower electronic states. rev-vdW-DF2's also tested for a magnet, and the other methods have spin only where it found one. Free molecules and solids were relaxed in rev-vdW-DF2 too, in cells and meshes of their own, and each method has one cutoff for them and the slab. Atoms count as bonded within 1.22 times the sum of their covalent radii plus 0.1 Å, and hollows of different stacking aren't told apart. Wavenumbers are with the slab held still, so by the reduced mass the stretch of a bond to one of its atoms is too low, by up to about half where that atom is much the lighter.", "search": "The learned potential PET-MAD relaxed 112 starts, which were made by docking it at random sites. It then tried 64 changes to the lowest. Another learned potential relaxed 144 more starts. DFT relaxed 5 of the proposed structures.", "known_errors": ["Against 9 binding energies of H, O and small molecules on Ru, Rh and Ir, derived from measurements, the mean absolute error was 0.33 eV (29% of the mean size) in rev-vdW-DF2, 0.49 (43%) in r²SCAN+rVV10, 0.33 (29%) in optB88-vdW and 0.29 (25%) in RPBE. In rev-vdW-DF2, all of them were too strong. RPBE's error is mostly that of NH₃ and two alkanes, which it binds too weakly or not at all. In rev-vdW-DF2, 7 differences between them of over 0.2 eV (0.61 on average) were 25% off, and 100% had the right sign. So rev-vdW-DF2 missed our pass mark (0.2 eV and 25%, with differences under 50% off and 85% right in sign). Trends between faces are barely tested. No measured case had a halogen, a precursor or a large ligand, or was on Mo or a compound.", "A random 75 early fragments were searched again, about three times as hard and from another seed. In rev-vdW-DF2 that found a state over 0.1 eV lower (3% of a mean formation energy) in 6 of them, by at most 0.8 eV. The larger ones among them had had about 50 to 65 starts on PET-MAD, where later ones have 112."], "adsorption_energy_eV": {"reaction": "CH3C(CH3)O(g) → CH3C(CH3)O*", "rev-vdW-DF2": -1.17, "r²SCAN+rVV10": -1.24, "optB88-vdW": -1.22, "RPBE": -0.1, "range": "1.14 eV, 122% of their mean size (0.07 eV without RPBE)", "signs": "agree"}, "formation_energy_eV": {"reaction": "3 CH4(g) + H2O(g) → CH3C(CH3)O* + 4 H2(g)", "rev-vdW-DF2": 1.7, "r²SCAN+rVV10": 1.99, "optB88-vdW": 1.59, "RPBE": 3.07, "range": "1.48 eV, 71% of their mean size (0.40 eV without RPBE)", "signs": "agree"}, "desorption": {"about": "Whole, by detailed balance with an ideal gas, assuming that every collision sticks with no barrier, on 15 sites a nm². It may react sooner. The adsorbate's atoms vibrate harmonically on a rigid slab, with imaginary modes and those under 50 cm⁻¹ raised to that, which understates the entropy of what is loosely bound.", "°C": [200, 300, 400], "rev-vdW-DF2_zero_point_change_on_adsorbing_eV": 0.05, "free_energy_of_adsorption_at_10_Pa_eV": {"rev-vdW-DF2": [0.28, 0.57, 0.86], "r²SCAN+rVV10": [0.2, 0.5, 0.79], "optB88-vdW": [0.22, 0.52, 0.81]}, "log10_rate_constant_per_s": {"rev-vdW-DF2": [7.0, 9.0, 10.4], "r²SCAN+rVV10": [6.2, 8.3, 9.8], "optB88-vdW": [6.4, 8.5, 10.0], "range": [0.8, 0.7, 0.6]}, "unbound_at_this_structure_or_too_weakly_bound_for_a_rate_in": ["RPBE"]}, "in_rev-vdW-DF2": {"bonded": "C to 1 Si; O to 1 Si and 1 Ti", "bonds_to_the_slab_Å": {"C5–Si(s)": [2.0], "O10–Si(s)": [1.79], "O10–Ti(s)": [2.21]}, "own_bonds_Å": {"C1–C5": 1.52, "C5–C6": 1.52, "C5–O10": 1.47}, "bader_charge_e": -1.32, "bader_charges_e": {"C1": 0.02, "C5": -0.12, "C6": 0.01, "O10": -1.29}, "work_function_eV": {"clean": 4.68, "with_it": 4.32}, "d_band_centre_of_the_bonded_atoms_when_clean_eV": 1.13, "largest_move_of_a_slab_atom_Å": 0.41, "wavenumbers_cm-1": "85 146 166 205 212 241 263 327 416 485 559 749 884 911 967 1070 1136 1154 1340 1359 1411 1417 1430 1440 2913 2923 2986 2992 3007 3010", "poses_and_their_eV_above_it_on_the_structures_mesh": [["C to 1 Si; O to 1 Si and 1 Ti", 0.0], ["C to 1 Si; O to 1 Si and 1 Ti", 0.06], ["C to 1 Si; O to 1 Ti", 0.07], ["C to 1 Si; O to 1 Si", 0.6]], "structure_Å": "C1 0.00 0.00 2.42; H2 0.71 0.34 3.20; H3 -0.90 -0.40 2.92; H4 -0.31 0.87 1.82; C5 0.65 -1.08 1.57; C6 1.12 -2.25 2.41; H7 1.61 -3.03 1.79; H8 1.85 -1.90 3.15; H9 0.27 -2.72 2.93; O10 1.79 -0.47 0.87; Si(s) -0.54 -1.69 0.08; Ti(s) 0.92 0.37 -0.98; Si(s) 2.74 -1.25 -0.43"}, "run_times": ["a search for a fragment's poses with the learned potential PET-MAD (82 atoms): 490 s on 16 vCPUs (AMD EPYC).", "relaxations with a learned potential, and not DFT (82 atoms): 17 s on one shared H100.", "rev-vdW-DF2 relaxation of a slab, 6 runs (72 to 82 atoms): 25 to 400 s each on 16 vCPUs (AMD EPYC, Intel Xeon).", "rev-vdW-DF2 single point on a slab, with a search for lower electronic states, 3 runs (72 to 82 atoms): 15 to 177 s each on 16 vCPUs (AMD EPYC).", "r²SCAN+rVV10 single point on a slab, with a search for lower electronic states, 2 runs (72 to 82 atoms): 68 to 96 s each on 16 vCPUs (AMD EPYC).", "optB88-vdW single point on a slab, with a search for lower electronic states, 2 runs (72 to 82 atoms): 23 to 70 s each on 16 vCPUs (AMD EPYC, Intel Xeon).", "RPBE single point on a slab, with a search for lower electronic states, 2 runs (72 to 82 atoms): 24 to 31 s each on 16 vCPUs (AMD EPYC).", "rev-vdW-DF2 force constants of an adsorbate by finite differences in the DFT code, 2 runs (82 atoms): 320 to 512 s each on 16 vCPUs (AMD EPYC)."]}